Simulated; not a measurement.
{"material": "amorphous SiO₂/largely crystalline HfO₂ with an oxide layer of 50% Pr and 50% Zr", "family": "dipole layers between amorphous silica and largely crystalline hafnia", "design": {"dopant": "Zr", "codopant": "Pr", "share": 50}, "added_cations_1e14_per_cm2": {"Pr": 3.63, "Zr": 3.63}, "method": "Learned potentials made this structure. NEP89 quenched the two films, and PET-MAD relaxed them, and then, with every mass set to 25 u, melted the middle of the stack at 5000 K, held it at 3200 K for 4.5 ps, cooled it to 1400 K in 9 ps and then to 100 K, and relaxed it. r²SCAN in our DFT code at 500 eV (PAW, Γ point, dipole correction) then relaxed it for up to 12 steps, towards 0.12 eV/Å. Atoms tagged 0 stayed where the potentials put them, and those tagged 2 moved as one body. The undoped stacks' and crystalline oxides' values were calculated beforehand in our DFT code, with the same PAW files. A threshold shift is the vacuum step of a blank, which is the same stack with a layer of HfO₂, less this stack's. The learned potential is poor for open 4f shells, so it melted La in place of Pr, and only the DFT relaxation tells the two apart. There Pr is trivalent, with its 4f electrons held in the core, so their levels are left out of the gap.", "check_against_measurements": "This method missed its check: for six elements, differences between mean shifts were 0.32 V off, where 0.25 was allowed and predicting no change gives 0.44. That supports a large change's direction, and not its size. The other quantities are unchecked. No measured shift was compared for Pr. No measured shift was compared for Zr.", "limits": "There is no silicon channel, gate metal or fixed charge, and the layer was put at the interface by hand. The potentials have no explicit long-range electrostatics. PET-MAD's energies favour large dipoles more than r²SCAN's do, so it probably exaggerates differences between layers. The slab's free faces can set its gap. The melt's height is fixed by an assumed volume for each oxide, which the added thickness mostly repeats.", "note": "This is one small glass. Its step scatters from glass to glass by 0.6 to 1.2 V, depending on the layer, so only the mean of many is a prediction. A state's shares are as our DFT code divides it among the atoms, and another division would give other shares.", "caution": "Some of these results are doubtful; see the notes after them.", "zero_of_the_shifts": "The blank only adds HfO₂ to HfO₂, which should shift nothing, yet its vacuum step lies 0.26 ± 0.05 V from that of the stack with no layer, for an unknown cause. So the zero of these shifts is unsure by about that much, and those from the blank were mostly more negative than the measured ones.", "threshold_shift_of_all_cells_V": {"mean": -0.477, "standard_error": 0.066, "cells": 127, "mean_from_the_stack_with_no_layer": -0.214}, "left_out_of_the_mean_because": "the gap was under 0.2 eV", "r2SCAN": {"vacuum_step_hafnia_less_silica_eV": -3.095, "slab_gap_eV": 0.043, "highest_filled_state_shares": {"O": 0.96, "Si": 0.04, "Hf": 0.0, "Pr": 0.0, "Zr": 0.0}, "lowest_empty_state_shares": {"O": 0.4, "Si": 0.0, "Hf": 0.59, "Pr": 0.01, "Zr": 0.0}, "threshold_shift_V": 1.57, "largest_force_left_eV_per_angstrom": 0.118, "dopants": {"Pr": {"effective_coordination_number": 5.71, "oxygen_bond_angstrom": 2.45, "share_of_its_oxygens_on_Si": 0.55, "share_of_its_oxygens_on_Hf": 0.36}, "Zr": {"effective_coordination_number": 4.9, "oxygen_bond_angstrom": 2.055, "share_of_its_oxygens_on_Si": 0.39, "share_of_its_oxygens_on_Hf": 0.5}}, "Si_O_Si_bridges": 40, "oxygens_on_one_Si": 16, "O_O_bonds": 0}, "structure_from_the_learned_potentials": {"cell_angstrom": [10.5, 10.5, 29.0], "elements": "O Si Si O O O Si O O O O Si O Si Si O Si Si O O O Si Si O O O O O O O O O Si O O O Si Si O O O Si O O O O Si O Si O Si O O O O Si O O Si Si O O Si Si O O Si O Si O O O Hf O O Hf O O Hf O O O Hf Hf Hf O O Hf O O Hf O O Hf O O O Hf O O O O O O Hf Hf O O O O O O O O O O O Hf Hf O O O O O O Hf Hf O O Hf O O Hf Hf Hf O O O O Hf O Hf Hf Hf O Pr O O O O O O Pr O Pr O O O O Pr O Zr Zr Zr O Zr", "tags": "1101111001111010111110111011011110010100000000110000011001111100100100001221221122211221221112221111111221112112122212211121221222112222211112211111111111111111111111", "positions_angstrom": [[1.504, 2.466, 9.407], [1.627, 7.989, 9.253], [0.545, 3.571, 8.722], [3.259, 2.993, 11.41], [0.066, 4.564, 9.91], [6.742, 6.602, 12.043], [7.459, 2.809, 13.466], [4.433, 6.752, 5.135], [5.133, 9.379, 5.631], [5.555, 10.485, 12.377], [4.843, 5.533, 9.35], [10.056, 6.021, 10.417], [9.68, 0.557, 13.238], [8.955, 9.348, 6.772], [9.306, 9.654, 12.562], [5.259, 4.156, 5.191], [0.786, 5.686, 13.192], [8.934, 10.12, 16.835], [2.764, 9.331, 12.892], [8.039, 9.818, 11.561], [4.72, 5.089, 11.986], [8.358, 6.497, 8.025], [1.743, 9.743, 11.682], [7.096, 4.205, 12.765], [7.541, 1.764, 12.261], [4.256, 7.725, 7.572], [8.672, 6.338, 9.628], [10.092, 5.968, 12.064], [6.817, 6.023, 7.949], [3.408, 3.72, 13.923], [1.241, 6.936, 14.125], [10.174, 10.348, 15.807], [5.156, 0.201, 9.351], [9.848, 2.943, 7.748], [9.446, 10.3, 7.986], [8.904, 8.53, 13.664], [4.066, 5.213, 5.569], [3.357, 4.296, 12.414], [5.896, 3.523, 7.601], [5.955, 1.586, 5.676], [10.474, 4.151, 5.458], [6.244, 3.152, 6.055], [1.408, 8.662, 7.809], [2.59, 8.597, 5.568], [10.284, 9.016, 5.846], [8.441, 7.936, 7.345], [6.344, 5.057, 11.632], [3.807, 1.11, 9.644], [6.064, 0.06, 6.289], [7.864, 3.404, 5.869], [1.165, 8.214, 6.275], [2.559, 4.74, 5.121], [1.379, 4.453, 7.625], [5.035, 9.214, 9.943], [1.91, 0.853, 11.48], [1.242, 4.994, 6.073], [0.971, 6.608, 6.104], [2.616, 6.702, 9.265], [6.876, 0.479, 11.563], [2.618, 1.869, 10.396], [6.418, 0.929, 10.086], [6.74, 4.381, 10.176], [9.262, 3.897, 6.533], [3.867, 6.323, 8.362], [2.269, 9.031, 10.325], [5.434, 0.229, 7.789], [4.122, 8.143, 5.974], [0.35, 7.333, 9.935], [6.134, 4.733, 8.663], [9.126, 5.378, 7.175], [7.634, 10.082, 6.132], [3.843, 5.244, 7.168], [3.709, 2.134, 18.541], [5.522, 7.606, 22.062], [5.521, 10.329, 21.868], [0.368, 2.078, 18.376], [9.021, 7.605, 22.06], [7.273, 5.119, 23.823], [0.247, 7.126, 18.249], [7.089, 3.783, 19.557], [9.024, 10.328, 21.869], [0.271, 2.678, 23.873], [9.022, 3.826, 23.45], [8.728, 4.8, 19.806], [9.244, 4.386, 15.846], [3.771, 5.12, 23.823], [9.02, 2.354, 22.06], [3.744, 7.607, 18.262], [3.771, 7.928, 23.875], [7.271, 2.678, 23.879], [8.98, 10.092, 19.845], [10.243, 3.567, 19.464], [7.758, 3.355, 16.766], [9.023, 9.075, 23.452], [0.272, 7.927, 23.875], [0.272, 10.37, 23.826], [8.264, 5.646, 14.788], [2.177, 4.901, 19.733], [7.084, 7.677, 16.138], [8.85, 2.894, 14.317], [7.183, 6.301, 20.247], [7.369, 8.893, 19.623], [9.128, 8.662, 17.588], [0.27, 5.12, 23.823], [2.022, 3.825, 23.45], [7.205, 7.445, 18.188], [2.32, 6.046, 18.059], [3.767, 8.079, 16.208], [7.271, 10.368, 23.826], [1.762, 8.528, 17.919], [3.705, 6.254, 20.189], [9.023, 5.079, 21.866], [5.489, 1.11, 18.25], [2.022, 10.328, 21.869], [5.522, 5.08, 21.867], [5.522, 2.354, 22.063], [7.304, 0.819, 20.283], [5.522, 3.826, 23.45], [7.271, 6.49, 22.35], [8.786, 6.135, 18.283], [2.013, 3.413, 18.243], [0.42, 6.11, 20.018], [2.022, 2.354, 22.061], [0.152, 2.762, 16.41], [3.772, 2.678, 23.876], [3.771, 1.239, 22.351], [5.554, 5.005, 19.793], [7.272, 7.927, 23.877], [2.021, 5.079, 21.867], [2.022, 9.075, 23.451], [2.06, 0.842, 18.235], [3.83, 0.957, 20.236], [0.271, 6.49, 22.349], [5.522, 9.076, 23.452], [0.27, 1.239, 22.35], [2.021, 7.606, 22.059], [3.772, 10.369, 23.827], [0.29, 0.928, 20.185], [0.184, 5.697, 16.711], [1.87, 9.914, 19.717], [0.12, 8.826, 19.824], [7.271, 1.24, 22.352], [3.771, 6.49, 22.349], [5.618, 10.226, 19.715], [4.476, 3.038, 16.858], [2.202, 4.532, 16.038], [5.512, 8.856, 17.998], [0.239, 9.227, 11.921], [5.687, 8.241, 14.021], [1.878, 0.911, 14.58], [6.237, 2.386, 14.452], [9.278, 0.687, 18.077], [4.034, 1.33, 13.646], [3.686, 8.974, 19.737], [1.781, 8.898, 15.146], [3.956, 3.712, 19.791], [0.485, 4.448, 14.25], [5.461, 6.266, 18.191], [4.843, 0.419, 15.573], [4.728, 8.173, 11.803], [7.444, 0.014, 16.321], [6.244, 2.059, 16.496], [5.557, 9.092, 15.882], [7.47, 7.226, 14.004], [2.097, 5.298, 12.25], [0.043, 1.54, 14.672]]}, "structure_after_r2SCAN": {"cell_angstrom": [10.5, 10.5, 29.0], "elements": "O Si Si O O O Si O O O O Si O Si Si O Si Si O O O Si Si O O O O O O O O O Si O O O Si Si O O O Si O O O O Si O Si O Si O O O O Si O O Si Si O O Si Si O O Si O Si O O O Hf O O Hf O O Hf O O O Hf Hf Hf O O Hf O O Hf O O Hf O O O Hf O O O O O O Hf Hf O O O O O O O O O O O Hf Hf O O O O O O Hf Hf O O Hf O O Hf Hf Hf O O O O Hf O Hf Hf Hf O Pr O O O O O O Pr O Pr O O O O Pr O Zr Zr Zr O Zr", "tags": "1101111001111010111110111011011110010100000000110000011001111100100100001221221122211221221112221111111221112112122212211121221222112222211112211111111111111111111111", "positions_angstrom": [[1.49, 2.453, 9.407], [1.601, 7.957, 9.228], [0.545, 3.571, 8.722], [3.274, 2.888, 11.387], [0.066, 4.539, 9.927], [6.636, 6.544, 11.95], [7.304, 2.724, 13.387], [4.433, 6.752, 5.135], [5.133, 9.379, 5.631], [5.452, 10.396, 12.326], [4.854, 5.556, 9.36], [10.024, 5.99, 10.401], [9.53, 0.478, 13.133], [8.955, 9.348, 6.772], [9.202, 9.557, 12.472], [5.259, 4.156, 5.191], [0.694, 5.581, 13.152], [8.776, 9.966, 16.645], [2.693, 9.262, 12.877], [7.925, 9.71, 11.491], [4.604, 5.064, 11.957], [8.358, 6.497, 8.025], [1.679, 9.685, 11.659], [6.922, 4.146, 12.754], [7.437, 1.684, 12.199], [4.256, 7.725, 7.572], [8.639, 6.304, 9.637], [10.008, 5.932, 12.053], [6.817, 6.023, 7.949], [3.308, 3.621, 13.871], [1.168, 6.789, 14.124], [10.045, 10.232, 15.667], [5.112, 0.135, 9.32], [9.848, 2.943, 7.748], [9.446, 10.3, 7.986], [8.817, 8.436, 13.585], [4.066, 5.213, 5.569], [3.274, 4.216, 12.367], [5.896, 3.523, 7.601], [5.955, 1.586, 5.676], [10.474, 4.151, 5.458], [6.244, 3.152, 6.055], [1.408, 8.662, 7.809], [2.59, 8.597, 5.568], [10.284, 9.016, 5.846], [8.441, 7.936, 7.345], [6.229, 5.0, 11.582], [3.728, 0.996, 9.612], [6.064, 0.06, 6.289], [7.864, 3.404, 5.869], [1.165, 8.214, 6.275], [2.559, 4.74, 5.121], [1.379, 4.453, 7.625], [5.04, 9.138, 9.877], [1.868, 0.799, 11.476], [1.242, 4.994, 6.073], [0.971, 6.608, 6.104], [2.62, 6.686, 9.276], [6.778, 0.388, 11.511], [2.577, 1.795, 10.36], [6.324, 0.91, 10.07], [6.691, 4.307, 10.169], [9.262, 3.897, 6.533], [3.867, 6.323, 8.362], [2.258, 8.968, 10.336], [5.434, 0.229, 7.789], [4.122, 8.143, 5.974], [0.342, 7.286, 9.93], [6.134, 4.733, 8.663], [9.126, 5.378, 7.175], [7.634, 10.082, 6.132], [3.843, 5.244, 7.168], [3.52, 1.918, 18.362], [5.33, 7.355, 21.863], [5.329, 10.078, 21.67], [0.179, 1.87, 18.203], [8.83, 7.354, 21.862], [7.082, 4.868, 23.624], [0.043, 6.93, 18.061], [6.88, 3.563, 19.376], [8.832, 10.078, 21.67], [0.079, 2.427, 23.674], [8.83, 3.575, 23.251], [8.516, 4.58, 19.6], [9.087, 4.263, 15.746], [3.579, 4.869, 23.625], [8.828, 2.104, 21.862], [3.584, 7.423, 18.028], [3.579, 7.677, 23.677], [7.08, 2.427, 23.68], [8.798, 9.864, 19.638], [10.005, 3.334, 19.28], [7.592, 3.221, 16.649], [8.831, 8.824, 23.253], [0.081, 7.676, 23.676], [0.081, 10.119, 23.627], [8.178, 5.571, 14.707], [2.018, 4.71, 19.529], [6.929, 7.537, 15.99], [8.698, 2.815, 14.224], [6.985, 6.069, 20.056], [7.194, 8.667, 19.468], [8.958, 8.518, 17.434], [0.079, 4.869, 23.625], [1.831, 3.574, 23.251], [7.007, 7.255, 17.996], [2.256, 5.811, 17.843], [3.619, 7.979, 16.042], [7.08, 10.117, 23.627], [1.569, 8.312, 17.735], [3.542, 6.037, 20.02], [8.832, 4.828, 21.667], [5.314, 0.922, 18.084], [1.831, 10.077, 21.67], [5.331, 4.829, 21.669], [5.331, 2.104, 21.864], [7.122, 0.596, 20.089], [5.331, 3.575, 23.252], [7.08, 6.24, 22.151], [8.586, 5.936, 18.083], [1.819, 3.192, 18.115], [0.252, 5.891, 19.805], [1.831, 2.103, 21.862], [-0.007, 2.626, 16.282], [3.58, 2.428, 23.678], [3.58, 0.988, 22.153], [5.356, 4.795, 19.591], [7.081, 7.676, 23.679], [1.829, 4.828, 21.668], [1.83, 8.824, 23.252], [1.873, 0.622, 18.031], [3.633, 0.727, 20.043], [0.079, 6.239, 22.15], [5.331, 8.825, 23.253], [0.079, 0.988, 22.152], [1.83, 7.355, 21.86], [3.58, 10.118, 23.628], [0.114, 0.705, 19.997], [0.055, 5.511, 16.603], [1.686, 9.692, 19.514], [-0.061, 8.611, 19.668], [7.079, 0.989, 22.153], [3.58, 6.24, 22.151], [5.442, 10.016, 19.519], [4.3, 2.902, 16.738], [2.06, 4.3, 15.904], [5.359, 8.679, 17.832], [0.176, 9.165, 11.897], [5.585, 8.134, 13.889], [1.752, 0.862, 14.487], [6.074, 2.262, 14.351], [9.068, 0.523, 17.905], [3.893, 1.228, 13.509], [3.498, 8.758, 19.531], [1.649, 8.827, 15.055], [3.781, 3.492, 19.612], [0.367, 4.301, 14.152], [5.282, 6.075, 17.992], [4.658, 0.298, 15.462], [4.607, 8.083, 11.702], [7.288, -0.145, 16.124], [6.078, 1.93, 16.371], [5.419, 8.991, 15.706], [7.378, 7.122, 13.874], [1.992, 5.182, 12.197], [-0.086, 1.471, 14.515]]}, "notes_on_the_results": {"known_limit": "Where our DFT code holds a lanthanide's 4f shell in the core, it uses pslibrary's PAW files with an added f projector. That projector was set by agreement with VASP, so a repeat in VASP isn't wholly independent. "}, "run_times": ["melt and quench of 2 cells with the learned potential PET-MAD, 64 runs (166 atoms): 2,256 to 5,454 s each on 4 vCPUs (AMD EPYC, Intel Xeon).", "r²SCAN relaxation in our DFT code, 128 runs (166 atoms): 138 to 1,035 s each on 16 vCPUs (AMD EPYC, Intel Xeon).", "HSE06 single point in our DFT code, 4 runs (166 atoms): 427 to 1,024 s each on 16 vCPUs (AMD EPYC, Intel Xeon)."]}